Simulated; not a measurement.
{"series": "Knocking atoms off aminated monoclinic HfO₂(001), with 3.8 bridging NH₂ and 3.8 bridging OH per nm², then modified (added HCl: 2 in the cell, or 1.9 per nm²), along the normal", "what_changes": "the kicked atoms", "about": "These values are gathered from the members' own records, and the series may have further members that aren't given here. A pair of members is compared in the methods that have both. The methods disagree on it if two put it in opposite orders, each by more than any stated margin, and it's otherwise too close to tell if one is within that margin. Signs are counted likewise. A percentage is null where the mean size is within the margin. Agreement between methods doesn't show that they're right.", "quantities": [{"quantity": "the least kick that takes it off, in eV", "methods_and_checks": ["Molecular dynamics in r²SCAN in VASP, on few k-points, with each threshold found to within 3%. Where surfaces are compared, each has one site, chosen for its few bonds to the host, and beside a foreign atom if any is. It needn't be the easiest site. A group's atoms all get the same velocity, and the threshold for a recoil of just one of them could be quite different. A sample was searched again in other functionals. Three thresholds in r²SCAN were checked against electron-beam damage. A threshold's largest part is the energy to free an atom, which was checked by 24 elements' cohesive energies, without zero-point or spin–orbit terms. In r²SCAN those are a mean of 0.36 eV (6%) off, and the differences between elements 0.51 eV (25%), of which 94% have the right sign. The three thresholds meet the marks that were set beforehand, and those differences miss theirs, of 20%. Neither check has a surface of this sort, so it's unchecked."], "members": [{"member": "Cl from atom 126, with 2 bonds to Hf", "note": "Its own record lists doubts.", "r²SCAN": 6.97}, {"member": "HfCl from atom 54, with 7 bonds to Hf and O", "note": "HfCl(OH)₃ leaves. Its own record lists doubts.", "r²SCAN": 24.5}]}, {"quantity": "the frozen removal energy, in eV", "methods_and_checks": ["In VASP, on few k-points. The energy to take the kicked atoms far away with every atom frozen, theirs and the slab's, as single points on the r²SCAN structure. The slab and the free atoms are each neutral, and each the lowest that a few starting spins led to. The other methods start from r²SCAN's electronic states, and only rVV10 has long-range dispersion. Nothing relaxes, so it's more than a desorption energy. It can't be measured."], "members": [{"member": "Cl from atom 126, with 2 bonds to Hf", "note": "Its own record lists doubts.", "r²SCAN": 5.52, "r²SCAN+rVV10": 5.68, "PBEsol": 5.66, "RPBE": 4.88, "HSE06": 5.39}, {"member": "HfCl from atom 54, with 7 bonds to Hf and O", "note": "Its own record lists doubts.", "r²SCAN": 22.28, "r²SCAN+rVV10": 22.79, "PBEsol": 22.78, "RPBE": 19.39, "HSE06": 22.25}], "agreement": {"margin": 0.1, "all methods": {"on_each_member's_sign": {"agree": 2, "disagree": 0}, "on_each_pair's_order": {"agree": 1, "disagree": 0}}, "r²SCAN+rVV10 against r²SCAN": {"on_each_member's_sign": {"agree": 2, "disagree": 0}, "on_each_pair's_order": {"agree": 1, "disagree": 0}, "mean_difference": 0.335, "mean_absolute_difference_as_percent_of_the_mean_size": 2.4, "mean_absolute_difference_in_changes_between_members_as_percent_of_their_mean_size": 2.1}, "PBEsol against r²SCAN": {"on_each_member's_sign": {"agree": 2, "disagree": 0}, "on_each_pair's_order": {"agree": 1, "disagree": 0}, "mean_difference": 0.32, "mean_absolute_difference_as_percent_of_the_mean_size": 2.3, "mean_absolute_difference_in_changes_between_members_as_percent_of_their_mean_size": 2.1}, "RPBE against r²SCAN": {"on_each_member's_sign": {"agree": 2, "disagree": 0}, "on_each_pair's_order": {"agree": 1, "disagree": 0}, "mean_difference": -1.77, "mean_absolute_difference_as_percent_of_the_mean_size": 12.7, "mean_absolute_difference_in_changes_between_members_as_percent_of_their_mean_size": 13.4}, "HSE06 against r²SCAN": {"on_each_member's_sign": {"agree": 2, "disagree": 0}, "on_each_pair's_order": {"agree": 1, "disagree": 0}, "mean_difference": -0.08, "mean_absolute_difference_as_percent_of_the_mean_size": 0.6, "mean_absolute_difference_in_changes_between_members_as_percent_of_their_mean_size": 0.6}}}]}